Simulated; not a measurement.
{"formula": "Sc5Mg4Au", "space_group": "P4/mmm", "property": "relaxed structure and formation energy", "method": {"name": "r²SCAN", "program": "dft", "known_error": "On alloys and other crystals with few anions or none in our tests, it missed measured formation enthalpies by 0.05 eV per atom and volumes by 1.5% on average. Its competing phases and elements may have used any of our builds. Put on one zero, their energies agreed within 0.13 meV per atom in nine of ten, but about one magnetic run in fifty ended in another state."}, "notes": ["A learned potential took the relaxation's first steps, and DFT finished it. No distortion of lower symmetry was looked for, except any that an order of spins or orbitals brings, so the crystal may be unstable against one.", "The values with spin–orbit coupling rest on a further run, with no atom moved and the spins started along c. All the others leave it out.", "The hull is built from a list of measured and predicted phases of these elements, in the same method. Most of those were relaxed by a learned potential and then loosely by DFT, which in a few left the potential's cell as it was.", "In our tests the cohesive energies of 22 transition metals missed by 0.4 eV per atom on average, and a compound carries its elements' errors in proportion.", "The states at the Fermi level are averaged over about 0.1 eV.", "A label such as Sc1 counts that element's sites, in the structure's order.", "The formation energy is relative to hcp Sc (ferromagnetic in r²SCAN, unlike the real metal; the moments lower that metal by about 40 meV per Sc atom), hcp Mg and fcc Au.", "Our list of phases has no other structure of this formula, so none was compared."], "caution": "Some of these results are doubtful; see the notes after them.", "structure": {"cell": {"a": 3.53, "c": 17.897}, "sites": [["Sc", "1a", 0, 0, 0], ["Sc", "2g", 0, 0, 0.2075], ["Sc", "2g", 0, 0, 0.4123], ["Mg", "2h", 0.5, 0.5, 0.1036], ["Mg", "2h", 0.5, 0.5, 0.3082], ["Au", "1d", 0.5, 0.5, 0.5]], "relaxed_in": "r²SCAN", "before_relaxation": {"source": "a calculated one from the Alexandria database", "space_group": "P4/mmm", "cell": {"a": 3.55, "c": 17.688}, "sites": [["Sc", "1a", 0, 0, 0], ["Sc", "2g", 0, 0, 0.2075], ["Sc", "2g", 0, 0, 0.41], ["Mg", "2h", 0.5, 0.5, 0.1034], ["Mg", "2h", 0.5, 0.5, 0.3072], ["Au", "1d", 0.5, 0.5, 0.5]]}}, "values": {"formation_energy_eV_per_atom": -0.209, "energy_above_hull_meV_per_atom": 32, "cohesive_energy_eV_per_atom": 3.25, "band_gap_eV": 0.0, "states_at_fermi_level_per_eV_per_atom": 0.76, "unenhanced_sommerfeld_coefficient_mJ_per_K2_per_mol_of_atoms": 1.79, "density_g_per_cm3": 3.86, "volume_Å3_per_atom": 22.3, "magnetic_order": "ferrimagnetic", "kind_of_order_is_decided_in_this_method": false, "net_moment_μB_per_formula_unit": 0.29, "formation_energy_with_spin_orbit_eV_per_atom": -0.217, "band_gap_with_spin_orbit_eV": 0.0, "states_at_fermi_level_with_spin_orbit_per_eV_per_atom": 0.74, "dimensions_of_bonding": 3, "is_polar": false, "nearest_neighbours_Å": {"Sc–Au": 2.95, "Sc–Mg": 3.08}, "neighbours": {"Sc1": "8 Mg at 3.11 Å and 4 Sc at 3.53 Å", "Sc2": "8 Mg (4 at 3.08 and 4 at 3.11 Å) and 6 Sc (4 at 3.53, 1 at 3.67 and 1 at 3.71 Å)", "Sc3": "4 Au at 2.95 Å, 4 Mg at 3.12 Å and 6 Sc (1 at 3.14, 4 at 3.53 and 1 at 3.67 Å)", "Mg1": "8 Sc at 3.11 Å and 4 Mg at 3.53 Å", "Mg2": "8 Sc (4 at 3.08 and 4 at 3.12 Å), 1 Au at 3.43 Å and 4 Mg at 3.53 Å", "Au": "8 Sc at 2.95 Å and 2 Mg at 3.43 Å"}, "shortest_distances_of_other_pairs_Å": {"Au–Au": 3.53}, "lowest_mixture_of_other_formulas": [{"formula": "ScMg", "space_group": "Pm-3m", "share_of_atoms": 0.5, "formation_energy_eV_per_atom": -0.039, "structure_is_from": "the Materials Project"}, {"formula": "Sc2Au", "space_group": "Pnma", "share_of_atoms": 0.3, "formation_energy_eV_per_atom": -0.715, "structure_is_from": "the Materials Project"}, {"formula": "ScMg3", "space_group": "P6_3/mmc", "share_of_atoms": 0.2, "formation_energy_eV_per_atom": -0.033, "structure_is_from": "the Materials Project"}], "energy_above_that_mixture_meV_per_atom": 32}, "notes_on_the_results": {"notes": ["The magnetic order is undecided, since the lowest states are too close to rank with confidence. DFT often gives a metal weak moments that the real one lacks, so this one's may not be real."]}, "run_times": {"relaxation_and_ground_state": ["The learned potential PET-MAD, first guess at the structure, which DFT may not use (10 atoms): 11 s on 4 vCPUs (AMD EPYC).", "r²SCAN single point, 10 runs: from 10 s (10 atoms, 144 k-points, light settings) to 48 s (20 atoms, 72 k-points, spin-polarised, light settings) on 4 vCPUs (AMD EPYC), summing to 4.3 min.", "r²SCAN single point, 11 runs (spin-polarised): from 12 s (10 atoms, 392 k-points) to 45 s (20 atoms, 98 k-points, light settings) on 16 vCPUs (AMD EPYC), summing to 4.7 min.", "r²SCAN relaxation (10 atoms, 256 k-points, spin-polarised, 5 steps): 26 s on 16 vCPUs (AMD EPYC).", "r²SCAN single point with band energies (10 atoms, 392 k-points, bands at 130 k-points, spin-polarised): 21 s on 16 vCPUs (AMD EPYC).", "r²SCAN single point with density of states (10 atoms, 98 k-points, 784-point k-mesh for the density of states, spin-polarised): 15 s on 16 vCPUs (AMD EPYC).", "r²SCAN+SOC single point with density of states (10 atoms, 98 k-points, 784-point k-mesh for the density of states): 36 s on 16 vCPUs (AMD EPYC).", "Together these used 2.0 vCPU-hours."]}}